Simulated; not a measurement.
{"formula": "Cu2InGaS4", "space_group": "I-4", "property": "barrier to an ion's migration", "of": {"ion": "Cu", "charge": 1, "mechanism": "interstitial", "path": "the easiest"}, "method": {"name": "HSE06 in a supercell, on paths from nudged elastic bands in the learned potential PET-MAD", "program": "The DFT code, with UPET 0.3.1 and ASE 3.30 for the paths", "known_error": "In our tests on 21 barriers of charged defects in insulators, nearly all of them vacancies, HSE06 missed the measured one by 0.16 eV on average and was too low in 17, where r²SCAN missed by 0.13 eV."}, "notes": ["The barrier is the least energy, above the lowest form of one isolated interstitial, at which the hops that were found join into an endless path. The energy to make the interstitial, its binding to other defects, and zero-point motion are left out.", "The supercell has 64 atoms and repeats every 10.8 Å, with the crystal's lattice held. The interstitial is made by adding Cu⁺, against a uniform background charge, so no polaron goes with it. The lattice is r²SCAN's, and HSE06's own could give another barrier. The potential has no notion of charge, so its own energies may be those of another charge.", "The potential's own figures, the hops' lengths and the size corrections come from structures that the learned potential PET-MAD relaxed and DFT didn't. The potential was trained on r²SCAN, and has no notion of charge.", "Each energy has its own size correction, for the strain between the defect and its periodic copies, which the potential finds in a cell of 320 atoms.", "HSE06 samples the supercell's whole zone with a mesh of 9 k-points.", "The limiting hop is that of DFT's path, and needn't be the one that sets the potential's own barrier.", "An element's sites are numbered in the order in which the structure lists them.", "The search follows a limited number of forms and hops, and can miss a lower path.", "Fixed settings of the search for hops, unless a run says otherwise: BFGS relaxes the defect's forms to 0.015 eV/Å or for 150 steps, whichever comes first. Each hop is first relaxed halfway along, in up to 5 of the roomiest ways past the atoms in between. Only hops that may bear on a barrier, and a few more, get a band, by one of those ways. Another way gets one only if its middle lies below that band's top, so a lower way can be missed. A band starts with 5 to 9 images between its ends, and has springs of 1 eV/Å² and the improved tangent. FIRE moves it to 0.3 eV/Å or for 25 steps, and then, with its top image climbing and looser limits for the others, to 0.04 eV/Å or for 80 steps. A band that passes a resting place is split there. A top image that hasn't settled is then moved on its own, by BFGS. A hop is given up if its ends relax to other places, if over 0.12 eV/Å is left on its top image, or if an atom jumps over 2.2 Å between images. In a larger cell BFGS relaxes each form and saddle to 0.01 eV/Å or for 110 steps, with a saddle kept from moving along its unstable mode, or along its band if none is found. It counts as lost there if its fastest atom's distance to one of its 4 nearest neighbours changes by over 0.3 Å. Any band still running 120 minutes into the search is stopped, and so is any relaxation at 180 minutes.", "Fixed settings of the denser bands in PET-MAD: up to 12 hops that still have no saddle, and may decide the easiest path or the barrier that was asked for, get such bands from two starts, and keep the lower. Those have 7 to 35 images between their ends, whatever number the run has set, and springs of 5 eV/Å². FIRE moves them whole for up to 250 steps, and only then do their top images climb, by BFGS. They are given up 220 minutes into the search, and in this potential the search's other two limits on time are 180 minutes longer than usual.", "Fixed settings of DFT's correction of a hop: it takes up to 10 quasi-Newton steps, which start from the potential's force constants and move no atom over 0.2 Å. They end once the next is predicted to change the energy by under 0.02 eV, or 0.06 after the last that is allowed, and that change is added. A saddle whose first forces reach 0.15 eV/Å (rms) is also tested by a step off it, if any step is left. HSE06 takes its own such steps after the semilocal functional's, from that one's geometry and force constants wherever it has settled the cell.", "The remaining notes are on the crystal's structure and ground state.", "r²SCAN puts Cu's and Ag's filled d levels too high, so such a compound's gap is typically 0.6 to 1.1 eV too narrow, and can close."], "values": {"barrier_eV": 0.11, "path_crosses_the_crystal": "along a, or along a like direction in a separate row", "hops_calculated_in_DFT": [{"between": "form A and form C", "length_Å": 1.02, "saddle_above_the_lowest_form_eV": 0.1}, {"between": "form C and form D", "length_Å": 1.16, "saddle_above_the_lowest_form_eV": 0.11}], "energy_above_the_lowest_form_eV": {"form A": 0.0, "form B": 0.01, "form C": 0.08, "form D": 0.09}, "neighbours_of_the_ion_that_moves_farthest": {"at_the_limiting_saddle": "2 S at 2.17 Å and 1 Cu at 2.43 Å", "nearest_other_atom_there": "S at 2.87 Å", "nearest_S_there_had_they_not_moved": "1.98 Å", "nearest_S_when_it_is_on_its_lattice_site": "4 at 2.32 Å"}, "size_correction_in_the_barrier_eV": -0.02, "by_the_learned_potential_alone": {"barrier_eV": 0.09, "energies_along_the_limiting_hop_without_size_correction_eV": [0.04, 0.05, 0.07, 0.09, 0.09, 0.09, 0.08], "limiting_hop_bows_by_Å": 0.0}}, "structure": {"cell": {"a": 5.416, "c": 10.839}, "sites": [["Cu", "2a", 0, 0, 0], ["Cu", "2c", 0, 0.5, 0.25], ["In", "2b", 0, 0, 0.5], ["Ga", "2d", 0, 0.5, 0.75], ["S", "8g", 0.2342, 0.2363, 0.8685]], "relaxed_in": "r²SCAN", "starting_structure": "a calculated one from the Open Quantum Materials Database"}, "ground_state": {"method": "r²SCAN", "program": "dft", "energy_above_hull_meV_per_atom": 4, "magnetic_order": "none"}, "notes_on_the_results": {"notes": ["As the potential relaxes it, without DFT, the interstitial can rest in several forms. Form A is at (0.00, 0.00, 0.25), with 4 S at 2.35 to 2.39 Å, 1 In at 2.83 Å, 2 Ga at 2.84 Å and 3 Cu at 2.65 to 2.70 Å. Form B, which is 0.03 eV higher, is at (0.00, 0.50, 0.00), with 4 S at 2.40 to 2.43 Å, 1 Ga at 2.82 Å, 2 In at 2.90 Å and 3 Cu at 2.60 to 2.65 Å. Form C, which is 0.03 eV higher, is at (0.34, 0.56, 0.29), with 3 S at 2.16 to 2.51 Å, 1 Ga at 2.73 Å and 2 Cu at 2.45 to 2.54 Å. Form D, which is 0.05 eV higher, is a pair of Cu atoms 2.40 Å apart, in place of one on a site of Cu2.", "For comparison, r²SCAN by the DFT code puts the limiting saddle 0.01 eV above the same form of the interstitial, with the same correction for the cell's size, where HSE06 has 0.11. r²SCAN's forces were already small for the interstitial and the saddle, which it left as the potential had relaxed them.", "On the interstitial as the potential had relaxed it, HSE06 found forces of 0.21 eV/Å (rms), and took 1 step, which moved atoms by up to 0.07 Å. On the saddle as the potential had relaxed it, HSE06 found forces of 0.21 eV/Å (rms), and took 1 step, which moved atoms by up to 0.09 Å.", "Of 40 candidate hops, the potential has a finished band for 33. The search dropped 2 of the 40 beforehand, for lying over about 5 eV halfway or for sliding to another resting place. With no correction for the cell's size, it has the limiting hop's top at 0.09 eV. The lowest hops that this calculation left to the potential are one from form B to form D, in which 2 atoms move together, by 3.03 and 1.25 Å, with its top at 0.23 eV; one from form A to form B, in which 2 atoms move together, by 2.75 and 2.71 Å, at 0.23 eV; one from form B to form C, in which 2 atoms move together, by 2.69 and 1.94 Å, at 0.23 eV. Those with no finished band include one from form C to form D, in which 3 atoms move, by 2.94, 2.45 and 1.16 Å, whose roughly relaxed middle lies at 0.24 eV.", "HSE06's barrier was sought only for the easiest path. In the semilocal functional, the easiest path takes 0.08 eV, and joining hops into one network in all three directions takes 0.24 eV without a size correction, by a calculation that rests partly on structures which only the potential relaxed.", "In the supercell the potential has 0.09 eV for the saddle that limits its own easiest path, and on the same structures, with no atom moved, a second potential, PET-OMat, has 0.07 eV."]}, "run_times": {"this_property": ["HSE06 single point (8 atoms, 4×4×4 k-mesh): 16 s on 16 vCPUs (AMD EPYC).", "HSE06 single point, 14 runs (65 atoms, 9 k-points, charged cell): 1.8 to 2.9 min each on 32 vCPUs (AMD EPYC), summing to 31 min.", "r²SCAN single point (8 atoms, 4×4×4 k-mesh): 7 s on 4 vCPUs (AMD EPYC).", "r²SCAN single point, 7 runs (65 atoms, 9 k-points, charged cell): 23 to 29 s each on 16 vCPUs (AMD EPYC), summing to 3.0 min.", "The learned potential PET-MAD, relaxations and nudged elastic bands for an interstitial's hops, then single points of the smaller cell in PET-OMat (65 atoms, at least 33 paths, minima and saddles relaxed again with 321 atoms): 30 min on 16 vCPUs (AMD EPYC).", "The learned potential PET-MAD, finite-difference Hessian to precondition DFT's steps, 6 runs (65 atoms): 78 to 93 s each on 4 vCPUs (AMD EPYC), summing to 8.6 min.", "Together these used 26 vCPU-hours."]}}